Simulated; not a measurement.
{"material": "amorphous La₃₈Nb₃₄Hf₂₈ oxide", "nominal_atomic_percent": {"Hf": 9.4, "La": 12.75, "Nb": 11.41, "O": 66.44}, "how_its_cells_were_made": "The learned potential PET-MAD-S 1.6 cooled 6 melts of about 99 atoms (starting temperature 4300 to 4500 K) at 94 to 98 K/ps, with its pressure corrected to DFT's, to 45% of their starting temperature, and then to 300 K in a few ps. VASP, in r²SCAN+rVV10 without spin, then relaxed each glass's atoms and volume at 0 K. Springs kept the hot anions from pairing. So fast a quench leaves more disorder than a real glass has, and the composition may really crystallise or unmix.", "cells": 6, "density": {"method": "The volume that VASP's r²SCAN+rVV10 gave after the learned potential's quench.", "known_error": "It was 4% from the measured density (root mean square) in 45 oxide glasses and dense films.", "g_per_cm3": 6.52}, "thermal_conductivity": {"method": "Calculated by the harmonic theory of Allen and Feldman, in r²SCAN+rVV10 without spin, by our plane-wave PAW DFT code. That relaxed each cell's atoms again at its volume, to 0.003 eV/Å, and found its force constants by perturbation theory, at 500 eV and Γ. They were interpolated to 4×4×4 wavevectors, with the long-ranged forces of the Born charges. A mode's diffusivity sums its couplings to the others by the heat flux, and we gave that sum's delta function a Gaussian's standard deviation of 0.97 to 1 meV, which is four spacings of the lower half of the modes. The modes have Bose–Einstein statistics, and the structure is frozen at every temperature. Anharmonicity, the long free paths of sound waves, any electrons' heat and a film's interfaces are left out.", "known_error": "It usually reads low, and it failed its check on films. For about 55 bulk oxide glasses at room temperature, it gave a median 0.8 of the measured value, and 0.65 to 1.1 for eight in ten. About a quarter of those were measured as diffusivities, which we multiplied by our own heat capacities. For 19 oxide and nitride films the median was 0.8 too, but that range was 0.5 to 1.6, and it predicted the changes between one laboratory's films no better than assuming none. In–Zn and In–Ga–Zn oxides read 0.45 to 0.75, and no oxide of Hf or Zr could be checked. Other temperatures are nearly unchecked, and the cold values can be much lower still, as Si₃N₄'s was at 100 K.", "numerical_tests": "In tests on three to fourteen oxide cells each, other k-points, a higher cutoff or HSE06 moved the value at 300 K by under 2%. Twice the atoms moved Al₂O₃'s by 2%, and SiO₂'s by −1 ± 8%. VASP's force constants, with our own sum, agreed within 3% in two cells.", "cautions": ["Some of these results are doubtful; see the notes after them."], "at_300_k_w_per_m_k": 0.735, "its_standard_error_over_the_cells": 0.02, "by_cell_at_300_k_w_per_m_k": {"1": 0.746, "2": 0.759, "3": 0.693, "4": 0.684, "5": 0.778, "6": 0.752}, "thermal_diffusivity_at_300_k_mm2_per_s": 0.323, "by_temperature_w_per_m_k": {"100 K": 0.386, "150 K": 0.518, "200 K": 0.616, "250 K": 0.685, "300 K": 0.735, "400 K": 0.797, "500 K": 0.832, "600 K": 0.853}, "notes_on_the_results": {"cautions": ["In cells 1 and 6, some interpolated modes away from Γ are imaginary, and are left out."]}}, "minimum_thermal_conductivity": {"method": "Cahill and Pohl's formula, for comparison, with the speeds of sound from Voigt's averages of VASP's r²SCAN+rVV10 elastic constants. For those a learned potential proposed how the ions follow a strain.", "known_error": "For about 75 oxides and nitrides, the value at 300 K was a median 1.0 times the measured one, and 0.7 to 1.6 for eight in ten. Such cells' Young's moduli average about a fifth under the measured ones, so the speeds are probably a tenth low.", "longitudinal_and_transverse_speeds_km_per_s": [4.59, 2.33], "at_300_k_w_per_m_k": 0.8, "at_high_temperature_w_per_m_k": 0.88}, "thermodynamics": {"method": "Our harmonic sums over the same r²SCAN+rVV10 modes of our DFT code, at constant volume.", "known_error": "They weren't checked against measurements. They leave out anharmonicity, expansion, the glass transition and the configurational entropy.", "heat_capacity_j_per_g_k": {"100 K": 0.158, "150 K": 0.229, "200 K": 0.282, "250 K": 0.321, "300 K": 0.349, "400 K": 0.384, "500 K": 0.404, "600 K": 0.416}, "vibrational_entropy_at_300_k_j_per_k_and_mole_of_atoms": 22.0, "zero_point_energy_mev_per_atom": 63.5}, "vibrations": {"method": "Our sums over the same harmonic r²SCAN+rVV10 modes and Allen–Feldman diffusivities of our DFT code, with the cells pooled. A participation ratio is 1 where all atoms share a mode's energy equally.", "known_error": "They weren't checked against measurements. In four cells of various glasses, VASP's wavenumbers agreed within about 5 cm⁻¹ (root mean square). So small a cell describes the lowest band poorly, and overstates a localised mode's participation ratio.", "columns": ["per cent of the modes", "their mean diffusivity in mm²/s", "per cent of the conductivity at 300 K", "their mean participation ratio at Γ", "per cent of the infrared intensity at Γ, by the Born charges of every cell"], "by_wavenumber_per_cm": {"0 to 50": [2.7, 0.724, 7.6, 0.19, 0.3], "50 to 100": [9.3, 0.46, 16.8, 0.24, 1.3], "100 to 150": [10.5, 0.364, 14.8, 0.3, 3.3], "150 to 200": [9.8, 0.298, 10.9, 0.39, 5.5], "200 to 250": [9.1, 0.257, 8.4, 0.39, 7.9], "250 to 300": [8.1, 0.254, 7.1, 0.36, 9.3], "300 to 350": [7.4, 0.276, 6.7, 0.36, 11.2], "350 to 400": [7.1, 0.278, 6.0, 0.33, 11.7], "400 to 450": [6.8, 0.276, 5.3, 0.3, 9.5], "450 to 500": [5.6, 0.282, 4.1, 0.26, 7.1], "500 to 550": [4.9, 0.272, 3.2, 0.25, 9.0], "550 to 600": [4.4, 0.297, 2.9, 0.24, 5.5], "600 to 650": [3.7, 0.308, 2.2, 0.22, 6.6], "650 to 700": [2.8, 0.328, 1.6, 0.24, 5.0], "700 to 750": [2.4, 0.318, 1.2, 0.23, 2.7], "750 to 800": [2.4, 0.211, 0.7, 0.18, 2.0], "800 to 850": [2.3, 0.096, 0.3, 0.09, 1.2], "850 to 900": [0.6, 0.033, 0.0, 0.04, 0.7], "900 to 950": [0.2, 0.028, 0.0, 0.02, 0.1]}}, "dielectric_response": {"method": "Perturbation theory in r²SCAN+rVV10 by our DFT code, on a shifted 2×2×2 mesh, with the ions' part from the harmonic modes at Γ. One soft mode can dominate that part in a cell, so these are medians over every cell.", "known_error": "These weren't themselves checked against measurements. In 356 oxide cells both constants were a median 2% above those of a method in VASP, whose static constant erred by about 25% against measured oxides. That one was 1.6 to 1.8 times too high for five of nine films with much La or Zr, and only 0.4 to 0.6 of the four highest measured constants, those of Nb₂O₅, SrTa₂O₆, LaLuO₃ and a bismuth borate.", "electronic_dielectric_constant": 4.4, "static_dielectric_constant": 23.8, "mean_born_charges_e": {"Hf": 4.92, "La": 4.37, "Nb": 5.68, "O": -2.5}}, "run_times": ["r²SCAN+rVV10 relaxation, perturbation theory with a field and Allen–Feldman sums in our DFT code, 6 runs (98 to 101 atoms): 657 to 776 s each on 16 vCPUs (AMD EPYC)."]}